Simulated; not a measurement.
{"title": "On Co(0001) with an adatom, one Co atom takes 2 HCOO", "sort": "ligands on a metal's adatom", "process": "A model of a step in thermal atomic layer etching. Materials and reagents are varied systematically, so this pair needn't be a known or workable etch.", "surface": "Co(0001) with an adatom. The reacting atom is the added Co. It starts with 3 Co as neighbours.", "notation": "Each energy is that of its equation's right side less the left, so it's negative where energy is released. What isn't in square brackets is a gas.", "series": [{"series": "On metals with an adatom, a metal atom takes 2 HCOO", "what_changes": "the surface", "here": "Co(0001) with an adatom"}, {"series": "On Co(0001) with an adatom, one Co atom takes 2 of an anionic ligand", "what_changes": "the ligand", "here": "HCOO"}, {"series": "On Co(0001) with an adatom, one Co atom takes one HCOO after another", "what_changes": "their number", "here": 2}], "method": {"slab": "The slab was cut from the crystal at r²SCAN+rVV10's lattice, with 3 atomic layers, of which the lowest is held at the bulk's places. One further atom sits where the crystal would go on. For this record DFT relaxed all but the 25 held atoms of the slab's 76 (Co₇₆), in a periodic cell of 12.32 by 12.32 Å at 60° (1.31 nm²) that is 25 Å high.", "dft": "Plane-wave PAW DFT in our DFT code, with a cutoff of 570 eV (around which the plane waves fade out), a 3×3 mesh of k-points centred on Γ, Gaussian smearing of 0.1 eV and a dipole correction. Each gas is one molecule in a box, at the same cutoff. Structures were converged on r²SCAN+rVV10's own forces, to 0.03 eV/Å unless a doubt says otherwise, by our optimiser, in which a learned potential only chooses the next point. Each energy is then a single point with a search for lower electronic states, magnetic ones included. That search keeps the metal's magnetic order. VASP 6.6.1 repeated r²SCAN+rVV10's single points, with its own PAW datasets and a cutoff of 600 eV.", "search": "Each changed surface was searched with the potential PET-MAD-S 1.6, learned from r²SCAN without spin, with D3(BJ) added, in 144 to 240 relaxations from random starts, short hot dynamics and ligands placed anew. The lowest forms were then annealed and ranked again by a second learned potential, for further starts. Only forms in which every ligand is whole and bonded to the reacting atom, and no other metal atom has moved by over 1.6 Å, were counted. Each ligand also had to be no more than 0.3 Å further from the adatom than from the terrace. Molecules' shapes and spins were searched with the learned potential OrbMol-v2. DFT relaxed the lowest one or few of each, and its own lowest is given. A lower form may exist.", "crystal": "The bulk crystal is Co in the space group P6_3/mmc, relaxed in r²SCAN+rVV10, with a 22×22×12 mesh of k-points."}, "known_errors": ["This sort of step hasn't been checked against measurements on surfaces.", "A search with twice the effort and another seed led DFT to a form of one of the changed surfaces over 0.1 eV lower in 11 of 46 repeated cases (by up to 1.33 eV). Those repeats were made without any deeper search. On halides, slabs with 1.5 to 2.1 times the atoms changed 12 cases' energies by 0.076 eV on average (2.1% of their mean size), and by at most 0.22. VASP, on the same structures and where it found the same total moments, changed 26 cases' energies by 0.035 eV on average (1.3% of their mean size), and by at most 0.18. A finer k-mesh changed 24 cases' energies by 0.007 eV on average (0.2% of their mean size), and by at most 0.08.", "Molecules and crystals passed our check of the changes between like cases, against measured or tabulated enthalpies, which include the vibrations that these energies lack. r²SCAN+rVV10's mean errors, with their shares of the enthalpies' mean size, were 0.17 eV (5%) for 19 sublimations of halides, 0.10 eV (9%) for 13 gaseous dimers and adducts, 0.31 eV (33%) for 9 gas reactions that each exchange two to four F for Cl (half of it from InF₃ alone) and 0.33 eV (35%) for 4 reactions that form gaseous acetylacetonates. In the first two groups its values mostly lie above the enthalpies. On r²SCAN+rVV10's structures the four shares were 4, 8, 50 and 52% in HSE06-D3(BJ); 11, 10, 39 and 46% in rev-vdW-DF2; 43, 42, 41 and 53% in RPBE; 4, 5, 35 and 24% in ωB97M-V.", "Energies are electronic ones, extrapolated to no smearing, with no zero-point, thermal or entropy terms and no spin–orbit coupling. They hold for this slab and coverage, and the slab's size wasn't varied for this case.", "These are differences between minima. No barrier was calculated, nor any decomposition of the ligands, and each gas is the one written molecule, though some would condense or form larger ones."], "values": [{"quantity": "energy to take up the last ligand from its acid", "definition": "[the surface with 1 HCOO on its Co atom] + HCOOH → [the surface with 2 HCOO on its Co atom] + 0.5 H₂", "eV": {"r²SCAN+rVV10": -1.5, "rev-vdW-DF2": -1.02, "RPBE": -0.14, "r²SCAN+rVV10 in VASP": null}}, {"quantity": "energy for the atom to leave with its ligands", "definition": "[the surface with 2 HCOO on its Co atom] → [the surface without its Co atom] + Co(HCOO)₂", "eV": {"r²SCAN+rVV10": 3.68, "rev-vdW-DF2": 3.26, "RPBE": 1.64, "r²SCAN+rVV10 in VASP": null}, "agreement": "The 2 methods with dispersion agree on the sign, and span 0.42 eV, or 11% of r²SCAN+rVV10's value. RPBE, without dispersion, has the same sign as r²SCAN+rVV10."}, {"quantity": "energy of the whole removal from this site", "definition": "[the starting surface] + 2 HCOOH → [the surface without its Co atom] + Co(HCOO)₂ + H₂", "eV": {"r²SCAN+rVV10": 0.42, "rev-vdW-DF2": 0.97, "RPBE": 0.79, "r²SCAN+rVV10 in VASP": null}, "agreement": "The 2 methods with dispersion agree on the sign, and span 0.55 eV, or 131% of r²SCAN+rVV10's value. RPBE, without dispersion, has the same sign as r²SCAN+rVV10."}, {"quantity": "energy of the whole removal from the bulk crystal", "definition": "[one Co atom's share of the bulk crystal] + 2 HCOOH → Co(HCOO)₂ + H₂", "eV": {"r²SCAN+rVV10": 1.28, "rev-vdW-DF2": 2.04, "RPBE": 1.63}, "agreement": "The 2 methods with dispersion agree on the sign, and span 0.76 eV, or 59% of r²SCAN+rVV10's value. RPBE, without dispersion, has the same sign as r²SCAN+rVV10."}], "notes": ["In the search for the surface with 1 HCOO on its Co atom, the learned potential met a form 0.66 eV below its own lowest, in which a ligand broke up or bonded to another atom than a metal's, and which DFT didn't calculate. That form was passed over, so the state may be metastable.", "In the search for the surface with 2 HCOO on its Co atom, the learned potential met a form 1.93 eV below its own lowest, in which a ligand broke up or bonded to another atom than a metal's, and which DFT didn't calculate. That form was passed over, so the state may be metastable.", "RPBE's values are less sure, since the program warned of Co(HCOO)₂ (changed orbitals).", "VASP gave no energy for the starting surface, the surface with 1 HCOO on its Co atom, the surface with 2 HCOO on its Co atom and the surface without its Co atom. Its self-consistent calculation didn't converge in its time."], "states": {"about": "All of these are r²SCAN+rVV10's, unless a key names another method. An atom's number is its place in the cell, and a bonded neighbour is any atom within about 1.3 times the sum of the covalent radii. Atoms' moments are Hirshfeld's. Where a molecule has no bound empty level, its LUMO is a state of its box. A d band's centre is taken from 10 eV below the Fermi level to 5 eV above. The dipole is the whole cell's, and is positive where its positive end is on top. Numbers differ from state to state. Positions are those of the reacting atom, its ligands and their bonded neighbours, or of the atoms around a vacancy, with the vacuum along +z.", "each": [{"state": "the starting surface", "formula": "Co₇₆", "bonded_neighbours_Å": {"Co76": "Co69 2.24, Co68 2.25, Co64 2.25"}, "bonds_that_tie_it_to_the_surface_Å": {"Co76": [2.24, 2.25, 2.25]}, "bader_charges_e": {"Co76": 0.11}, "moments_muB": {"cell": 134.24, "Co76": 2.3}, "work_function_eV": 4.73, "d_band_centres_from_the_fermi_level_eV": {"Co76": -2.08}, "cell's_moment_by_method_muB": {"r²SCAN+rVV10": 134.2, "rev-vdW-DF2": 128.9, "RPBE": 128.9}, "dipole_e_Å": 0.25, "positions_Å": "Co64 9.86 4.18 9.93; Co68 8.59 6.41 9.95; Co69 11.16 6.42 9.93; Co76 9.89 5.67 11.62"}, {"state": "the surface with 1 HCOO on its Co atom", "formula": "Co₇₆CHO₂", "other_starts_relaxed_by_dft_lie_higher_by_eV": [0.03, 0.08, 0.08, 0.09], "bonded_neighbours_Å": {"Co76": "O79 1.89, Co69 2.25, Co68 2.25, Co73 2.41"}, "bonds_that_tie_it_to_the_surface_Å": {"Co76": [2.25, 2.25, 2.41]}, "ligands'_bonds_to_metal_atoms_Å": ["HCOO: O77–Co64 1.99, O79–Co76 1.89"], "rise_from_its_starting_place_Å": 0.02, "bader_charges_e": {"Co76": 0.42, "O77": -1.24, "O79": -1.23, "sum over the ligands": -0.68}, "moments_muB": {"cell": 133.67, "Co76": 2.18, "O77": 0.03, "O79": 0.05}, "work_function_eV": 4.72, "d_band_centres_from_the_fermi_level_eV": {"Co76": -1.98}, "dipole_e_Å": 0.24}, {"state": "the surface with 2 HCOO on its Co atom", "formula": "Co₇₆C₂H₂O₄", "other_starts_relaxed_by_dft_lie_higher_by_eV": [0.24, 0.3, 0.32], "bonded_neighbours_Å": {"Co76": "O79 1.98, O81 1.99, Co69 2.26, Co65 2.26, Co64 2.60, Co70 2.68"}, "bonds_that_tie_it_to_the_surface_Å": {"Co76": [2.26, 2.26, 2.6, 2.68]}, "ligands'_bonds_to_metal_atoms_Å": ["HCOO: O77–Co63 2.10, O77–Co64 2.03, O79–Co76 1.98", "HCOO: O81–Co76 1.99, O83–Co66 2.09, O83–Co70 2.02"], "rise_from_its_starting_place_Å": 0.13, "bader_charges_e": {"Co76": 0.63, "O77": -1.27, "O79": -1.23, "O81": -1.23, "O83": -1.27, "sum over the ligands": -1.42}, "moments_muB": {"cell": 133.3, "Co76": 2.22, "O77": 0.05, "O79": 0.03, "O81": 0.03, "O83": 0.05}, "work_function_eV": 4.53, "d_band_centres_from_the_fermi_level_eV": {"Co76": -1.98}, "cell's_moment_by_method_muB": {"r²SCAN+rVV10": 133.3, "rev-vdW-DF2": 129.1, "RPBE": 129.5}, "dipole_e_Å": 0.38, "positions_Å": "Co63 7.39 4.28 10.08; Co64 9.94 4.30 10.10; Co65 12.36 4.21 9.89; Co66 16.02 6.40 10.09; Co69 11.09 6.45 9.91; Co70 13.49 6.39 10.12; Co76 11.68 5.30 11.76; O77 8.71 4.28 11.71; C78 9.11 4.68 12.86; O79 10.26 5.06 13.12; H80 8.36 4.68 13.66; O81 13.15 5.36 13.09; C82 14.32 5.68 12.83; O83 14.72 6.13 11.70; H84 15.08 5.58 13.61"}, {"state": "HCOOH", "formula": "CH₂O₂", "bonded_neighbours_Å": {"H1": "O2 0.97"}, "bader_charges_e": {"H1": 0.59, "O4": -1.21}}, {"state": "H₂", "formula": "H₂", "bonded_neighbours_Å": {"H1": "H2 0.74"}, "bader_charges_e": {"H1": 0.0, "H2": 0.0}}, {"state": "the surface without its Co atom", "formula": "Co₇₅", "moments_muB": {"cell": 129.37}, "work_function_eV": 5.03, "dipole_e_Å": -0.01}, {"state": "Co(HCOO)₂", "formula": "CoC₂H₂O₄", "other_starts_relaxed_by_dft_lie_higher_by_eV": [0.07], "bonded_neighbours_Å": {"Co1": "O4 2.01, O8 2.01, O6 2.01, O2 2.01, C7 2.32, C3 2.32"}, "bader_charges_e": {"Co1": 1.31, "O2": -1.21, "O4": -1.21, "O6": -1.21, "O8": -1.21}, "moments_muB": {"molecule": 3.0, "Co1": 2.65}, "homo_lumo_gap_eV": {"r²SCAN+rVV10": 2.32}, "positions_Å": "Co1 7.93 9.49 8.00; O2 7.74 11.49 7.91; C3 9.00 11.55 7.99; O4 9.68 10.48 8.08; H5 9.51 12.52 7.98; O6 7.22 7.96 6.91; C7 6.84 7.44 8.00; O8 7.06 8.04 9.09; H9 6.32 6.47 8.00"}]}, "run_times": ["r²SCAN+rVV10 relaxation in our DFT code, with the learned potential PET-OMat choosing the steps, 2 runs (75 to 76 atoms): 1,879 to 3,106 s each on 32 vCPUs (AMD EPYC, Intel Xeon).", "r²SCAN+rVV10 single point in our DFT code, with a search for lower electronic states, 11 runs (75 to 84 atoms): 487 to 1,497 s each on 32 vCPUs (AMD EPYC, Intel Xeon).", "rev-vdW-DF2 single point in our DFT code, with a search for lower electronic states, 4 runs (75 to 84 atoms): 199 to 238 s each on 32 vCPUs (AMD EPYC, Intel Xeon).", "RPBE single point in our DFT code, with a search for lower electronic states, 4 runs (75 to 84 atoms): 178 to 315 s each on 32 vCPUs (AMD EPYC, Intel Xeon).", "search for low forms with the learned potential PET-MAD and D3(BJ), 3 runs (75 to 84 atoms): 915 to 2,817 s each on 16 vCPUs (AMD EPYC, Intel Xeon).", "r²SCAN+rVV10 relaxation in our DFT code, with the learned potential PET-MAD choosing the steps, 9 runs (80 to 84 atoms): 1,084 to 3,660 s each on 32 vCPUs (AMD EPYC, Intel Xeon).", "anneals by molecular dynamics, and relaxations with a learned potential, and not DFT, 3 runs (75 to 84 atoms): 81 to 120 s each on one shared H100.", "search for a molecule's low forms with the learned potential OrbMol-v2, 3 runs (2 to 9 atoms): 11 to 26 s each on 8 vCPUs (AMD EPYC, Intel Xeon).", "r²SCAN+rVV10 relaxation of a molecule in our DFT code, with the learned potential OrbMol-v2 choosing the steps, 4 runs (2 to 9 atoms): 10 to 629 s each on 16 vCPUs (AMD EPYC, Intel Xeon).", "r²SCAN+rVV10 single point of a molecule in our DFT code, with a search for lower electronic states, 2 runs (2 to 5 atoms): 37 to 40 s each on 8 vCPUs (AMD EPYC).", "rev-vdW-DF2 single point of a molecule in our DFT code, with a search for lower electronic states, 2 runs (2 to 5 atoms): 16 to 21 s each on 8 vCPUs (AMD EPYC).", "RPBE single point of a molecule in our DFT code, with a search for lower electronic states, 2 runs (2 to 5 atoms): 8 to 13 s each on 8 vCPUs (AMD EPYC).", "r²SCAN+rVV10 single point of a molecule in our DFT code, with a search for lower electronic states, 2 runs (9 atoms): 218 to 339 s each on 16 vCPUs (AMD EPYC, Intel Xeon).", "rev-vdW-DF2 single point of a molecule in our DFT code, with a search for lower electronic states (9 atoms): 73 s on 16 vCPUs (AMD EPYC).", "RPBE single point of a molecule in our DFT code, with a search for lower electronic states (9 atoms): 67 s on 16 vCPUs (Intel Xeon).", "r²SCAN+rVV10 single point of the bulk crystal in our DFT code, with a search for lower electronic states (2 atoms): 6 s on 16 vCPUs (AMD EPYC).", "rev-vdW-DF2 single point of the bulk crystal in our DFT code, with a search for lower electronic states (2 atoms): 6 s on 16 vCPUs (AMD EPYC).", "RPBE single point of the bulk crystal in our DFT code, with a search for lower electronic states (2 atoms): 4 s on 16 vCPUs (AMD EPYC)."]}